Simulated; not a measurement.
{"formula": "C5H3NOS", "space_group": "P2_1/c", "property": "relaxed structure and formation energy", "method": {"name": "r²SCAN+rVV10", "program": "dft", "known_error": "On molecular and organic crystals with hydrogen in our tests, none with a Hubbard U, it put 14 formation energies 0.1 eV per atom below their measured enthalpies, and made volumes 5% too small, on average. Its competing phases and elements may have used any of our builds. Put on one zero, their energies agreed within 0.13 meV per atom in nine of ten, but about one magnetic run in fifty ended in another state."}, "notes": ["The hull is built from a list of measured and predicted phases of these elements, in the same method. Most of those were relaxed by a learned potential and then loosely by DFT, which in a few left the potential's cell as it was.", "The formation energy leaves out zero-point energy, which matters with so much hydrogen.", "The cohesive energy is relative to free atoms, and not to free molecules.", "An organic compound can lie far above the hull and still keep, since its bonds change only over high barriers.", "The groups are judged by their atoms' distances, and leave out bonds to metals.", "A label such as C1 counts that element's sites, in the structure's order.", "The formation energy is relative to graphite, H₂ molecules, O₂ molecules, N₂ molecules and orthorhombic S₈.", "In a crystal of molecules, the gap in r²SCAN+rVV10 was typically 35 to 45% narrower than by G₀W₀ in our tests."], "structure": {"cell": {"a": 7.378, "b": 8.233, "c": 10.589, "beta": 124.04}, "sites": [["C", "4e", 0.2188, 0.1655, 0.4302], ["C", "4e", 0.2489, 0.6163, 0.0153], ["C", "4e", 0.2574, 0.1546, 0.5735], ["C", "4e", 0.2581, 0.7144, 0.5263], ["C", "4e", 0.2757, 0.5071, 0.1233], ["H", "4e", 0.2025, 0.2266, 0.8669], ["H", "4e", 0.2671, 0.1169, 0.1109], ["H", "4e", 0.3078, 0.5413, 0.2326], ["O", "4e", 0.2772, 0.2201, 0.1617], ["N", "4e", 0.2648, 0.5739, 0.534], ["S", "4e", 0.2032, 0.5207, 0.855]], "relaxed_in": "r²SCAN+rVV10", "before_relaxation": {"source": "a measured one from the Crystallography Open Database", "space_group": "P2_1/c", "cell": {"a": 7.516, "b": 8.332, "c": 10.699, "beta": 123.55}, "sites": [["C", "4e", 0.2181, 0.1623, 0.4274], ["C", "4e", 0.2487, 0.615, 0.0128], ["C", "4e", 0.2557, 0.152, 0.5677], ["C", "4e", 0.2587, 0.7149, 0.525], ["C", "4e", 0.2742, 0.5073, 0.1178], ["H", "4e", 0.199, 0.248, 0.874], ["H", "4e", 0.269, 0.146, 0.115], ["H", "4e", 0.301, 0.5342, 0.213], ["O", "4e", 0.2759, 0.2235, 0.1567], ["N", "4e", 0.2654, 0.5775, 0.5336], ["S", "4e", 0.2039, 0.5227, 0.8539]]}}, "values": {"formation_energy_eV_per_atom": -0.028, "energy_above_hull_meV_per_atom": 338, "cohesive_energy_eV_per_atom": 5.14, "band_gap_eV": 2.79, "gap_is_direct": false, "least_direct_gap_eV": 2.82, "density_g_per_cm3": 1.56, "volume_Å3_per_atom": 12.11, "magnetic_order": "none", "covalent_groups_of_non_metals_per_formula_unit": {"C5H3NOS": 1}, "dimensions_of_bonding": 0, "is_polar": false, "nearest_neighbours_Å": {"H–O": 0.99, "C–H": 1.08, "C–N": 1.16, "C–O": 1.34, "C–C": 1.38, "C–S": 1.7}, "neighbours": {"C1": "1 H at 1.08 Å, 1 C at 1.38 Å and 1 S at 1.70 Å (C–C–S 112°)", "C2": "2 C at 1.38 and 1.40 Å (127° apart) and 1 S at 1.72 Å", "C3": "1 O at 1.34 Å and 2 C at 1.38 and 1.41 Å", "C4": "1 N at 1.16 Å and 1 C at 1.40 Å (N–C–C 179°)", "C5": "1 H at 1.08 Å and 2 C at 1.38 and 1.41 Å (C–C–C 111°)", "H1 and H3": "1 C at 1.08 Å", "H2": "1 O at 0.99 Å, facing 1 N at 1.77 Å (O–H···N 176°)", "O": "1 H at 0.99 Å and 1 C at 1.34 Å", "N": "1 C at 1.16 Å", "S": "2 C at 1.70 and 1.72 Å (91° apart)"}, "lowest_mixture_of_other_formulas": [{"formula": "C", "share_of_atoms": 0.455}, {"formula": "(NH4)2SO4", "space_group": "Pna2_1", "share_of_atoms": 0.341, "formation_energy_eV_per_atom": -0.92, "structure_is_from": "the Materials Project"}, {"formula": "(NH4)2S5", "space_group": "P2_1/c", "share_of_atoms": 0.171, "formation_energy_eV_per_atom": -0.3, "structure_is_from": "the Materials Project"}, {"formula": "N2", "space_group": "P4_2/mnm", "share_of_atoms": 0.023, "formation_energy_eV_per_atom": -0.047, "structure_is_from": "the Materials Project"}, {"formula": "S", "share_of_atoms": 0.011}], "energy_above_that_mixture_meV_per_atom": 338}, "measured": ["The calculation began from the structure of COD 2105587 (doi:10.1107/S0108768199003547)."], "notes_on_the_results": {"notes": ["DFT reaches this structure both by itself and after a learned potential has taken the relaxation's first steps. No distortion of lower symmetry was looked for, except any that an order of spins or orbitals brings, so the crystal may be unstable against one.", "The strongest bonds, judged by their lengths, form separate C₅H₃ONS groups, and the shortest contact between those is H–N at 1.77 Å. Between atoms other than H it is O–N at 2.75 Å.", "No other structure of this formula was found to lie lower.", "No moments survive from a start with parallel spins.", "The band gap is indirect, from Γ to the zone-boundary point k = (0.5, 0.5, −0.5). The least direct gap lies at Γ. Here k is in the reciprocal axes of the conventional cell."]}, "run_times": {"relaxation_and_ground_state": ["The learned potential PET-MAD, first guess at the structure, which DFT may not use (44 atoms): 27 s on 4 vCPUs (AMD EPYC).", "r²SCAN+rVV10 single point, 2 runs (44 atoms, 3×3×3 k-mesh, spin-polarised): 12 to 13 s each on 16 vCPUs (AMD EPYC).", "r²SCAN+rVV10 relaxation, 5 runs (44 atoms): from 11 s (3×3×3 k-mesh, 2 steps) to 31 s (3×3×3 k-mesh, 13 steps) on 16 vCPUs (AMD EPYC), summing to 92 s.", "r²SCAN+rVV10 single point with band energies, 2 runs (44 atoms, 3×3×3 k-mesh): 11 s (bands at 19 k-points) and 19 s (bands at 65 k-points) on 16 vCPUs (AMD EPYC).", "Together these used 41 vCPU-minutes."]}}